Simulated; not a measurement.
{"conductor": "TaN (rock salt)", "space_group": "Fm-3m (225)", "shape": "a free-standing (100) film", "atoms_in_the_bare_cut's_repeat": "Ta14N14", "nominal_thickness_nm_at_r²SCAN's_lattice": 3.08, "series": ["The (100) films of TaN (rock salt)", "Conductors' bare films of about 3 nm in thickness"], "about": "The ballistic conductance counts the channels that are open along the current, with the atoms at rest. It's the most that this perfect periodic structure could pass, with ideal contacts, and isn't a resistivity: a real line conducts far less once it's longer than a mean free path, and roughness can scatter its surface's states most.", "method": "Plane-wave PAW DFT in VASP, in r²SCAN, PBEsol, RPBE and PBEsol+SOC, at 450 eV, with the datasets N and Ta_pv, about 15 Å of vacuum and no dipole correction. The structure is r²SCAN's, and in PBEsol and RPBE it's scaled evenly to that method's own bulk volume, without being relaxed again. PBEsol+SOC adds spin–orbit coupling to PBEsol's converged potential, without further self-consistency. The self-consistent run, which gives the work function, has a Gaussian smearing of 0.06 eV, and k-points that span 60 Å or more. In its fixed potential we took the bands and their slopes at 390 k-points in r²SCAN, on a mesh that is 2 times as fine near the Fermi level. Our own script then continued each level linearly across its cell of that mesh, found the chemical potential at 300 K, and averaged the number of open channels over the electrons' energies. The bulk's values are calculated likewise, along the same direction. The nominal thickness is that of a layer that holds the conductor's atoms at the bulk's mean volume for an atom. The excess energy is at 0 K, over as much of the bulk crystal as its atoms make. 1 fΩ m² is 10⁻¹⁵ Ω m², and one quantum is 77.5 µS.", "structure_found_by": "It's a flat cut through the crystal. It keeps r²SCAN's bulk lattice along its plane, in the shortest repeat. PBEsol relaxed all its atoms, both as cut and from a shaken start with no symmetry. The shaken one ended no lower, to within 9 meV, so r²SCAN then relaxed the other. Longer repeats and other packings weren't searched, so it needn't be the lowest form, and a real film might reconstruct or break up. r²SCAN's relaxation has 0.1 eV of smearing, and k-points that span 40 Å or more. With those it also tried a start with parallel moments and one with mixed signs. No moment of 0.1 μB stayed that lowers the cell by 3 meV, so the final runs start with no spin.", "tests": "Our sums gave free electrons' exact conductance within 1% in one, two and three dimensions, but they can miscount at a node or a small gap, usually upwards, unless the mesh there is very fine. Several metals' bulk conductances are within about 1% of those that a second code, our DFT code, gave by another method, and CoSi's and CuAl2's within 3%. A finer mesh moved most tested bulks' by at most about 1%. In seven films, of Cu, Ru, Mo, NiAl, MoP, CoSi and NbAs, a cutoff of 600 eV, 5 Å more vacuum, denser k-points or a finer mesh for the bands moved r²SCAN's conductance by at most 1.1%, its excess energy by 0.4% and its work function by 0.03 eV (0.7%). ", "lab_check": "The conductance hasn't been checked against measurements. The work functions missed our check, on 24 clean faces of ten elements, in films of 1.5 nm or more, against Derry, Kern and Worth's recommended values (as arXiv:1902.07811 quotes them). On average r²SCAN's were 0.28 eV (5.9%) off, PBEsol's 0.20 eV (4.2%) and RPBE's 0.41 eV (8.7%), mostly too low, where our mark was 5%. Their changes between faces were 38 to 43% off, against a mark of 35%, though about 89% had the right sign.", "doubts": ["Some of these results are doubtful; see the notes after them."], "results": {"r²SCAN": {"ballistic_conductance_along": {"[011]": {"in_quanta_of_2e2_over_h_per_nm_of_width": 58.9, "per_area_of_the_cross_section_per_fOhm_m2": 1.48, "the_bulk's_per_fOhm_m2": 1.65, "over_the_bulk's": 0.9, "quanta_with_the_chemical_potential_shifted_by_eV": {"-0.2": 55.9, "-0.1": 57.9, "+0.1": 59.2, "+0.2": 58.7}, "conductivity_over_the_bulk's_if_all_states_had_one_lifetime": 0.76}, "[001]": {"in_quanta_of_2e2_over_h_per_nm_of_width": 51.1, "per_area_of_the_cross_section_per_fOhm_m2": 1.29, "the_bulk's_per_fOhm_m2": 1.49, "over_the_bulk's": 0.866, "quanta_with_the_chemical_potential_shifted_by_eV": {"-0.2": 48.5, "-0.1": 50.3, "+0.1": 51.2, "+0.2": 50.7}, "conductivity_over_the_bulk's_if_all_states_had_one_lifetime": 0.76}}, "density_of_states_at_the_chemical_potential_per_eV_and_atom_of_the_conductor": 0.397, "the_bulk's_density_of_states": 0.388, "work_function_eV": 3.03, "excess_energy_eV_per_atom": -0.026, "excess_energy_per_nominal_surface_J_m2": -0.61}, "PBEsol": {"lengths_scaled_by": 0.9947, "ballistic_conductance_along": {"[011]": {"in_quanta_of_2e2_over_h_per_nm_of_width": 60.0, "per_area_of_the_cross_section_per_fOhm_m2": 1.52, "the_bulk's_per_fOhm_m2": 1.67, "over_the_bulk's": 0.911, "quanta_with_the_chemical_potential_shifted_by_eV": {"-0.2": 56.8, "-0.1": 58.8, "+0.1": 60.1, "+0.2": 60.0}, "conductivity_over_the_bulk's_if_all_states_had_one_lifetime": 0.761}, "[001]": {"in_quanta_of_2e2_over_h_per_nm_of_width": 51.8, "per_area_of_the_cross_section_per_fOhm_m2": 1.31, "the_bulk's_per_fOhm_m2": 1.5, "over_the_bulk's": 0.874, "quanta_with_the_chemical_potential_shifted_by_eV": {"-0.2": 49.5, "-0.1": 50.9, "+0.1": 51.9, "+0.2": 51.8}, "conductivity_over_the_bulk's_if_all_states_had_one_lifetime": 0.761}}, "density_of_states_at_the_chemical_potential_per_eV_and_atom_of_the_conductor": 0.401, "the_bulk's_density_of_states": 0.391, "work_function_eV": 3.23, "excess_energy_eV_per_atom": 0.016, "excess_energy_per_nominal_surface_J_m2": 0.38}, "RPBE": {"lengths_scaled_by": 1.0086, "ballistic_conductance_along": {"[011]": {"in_quanta_of_2e2_over_h_per_nm_of_width": 59.2, "per_area_of_the_cross_section_per_fOhm_m2": 1.48, "the_bulk's_per_fOhm_m2": 1.62, "over_the_bulk's": 0.914, "quanta_with_the_chemical_potential_shifted_by_eV": {"-0.2": 55.6, "-0.1": 58.0, "+0.1": 59.2, "+0.2": 58.6}, "conductivity_over_the_bulk's_if_all_states_had_one_lifetime": 0.765}, "[001]": {"in_quanta_of_2e2_over_h_per_nm_of_width": 50.9, "per_area_of_the_cross_section_per_fOhm_m2": 1.27, "the_bulk's_per_fOhm_m2": 1.45, "over_the_bulk's": 0.874, "quanta_with_the_chemical_potential_shifted_by_eV": {"-0.2": 48.3, "-0.1": 50.2, "+0.1": 50.9, "+0.2": 50.6}, "conductivity_over_the_bulk's_if_all_states_had_one_lifetime": 0.765}}, "density_of_states_at_the_chemical_potential_per_eV_and_atom_of_the_conductor": 0.424, "the_bulk's_density_of_states": 0.413, "work_function_eV": 2.97, "excess_energy_eV_per_atom": -0.015, "excess_energy_per_nominal_surface_J_m2": -0.33}, "PBEsol+SOC": {"lengths_scaled_by": 0.9947, "ballistic_conductance_along": {"[011]": {"in_quanta_of_2e2_over_h_per_nm_of_width": 55.4, "per_area_of_the_cross_section_per_fOhm_m2": 1.4, "the_bulk's_per_fOhm_m2": 1.58, "over_the_bulk's": 0.89, "quanta_with_the_chemical_potential_shifted_by_eV": {"-0.2": 53.9, "-0.1": 55.3, "+0.1": 54.1, "+0.2": 53.3}, "conductivity_over_the_bulk's_if_all_states_had_one_lifetime": 0.746}, "[001]": {"in_quanta_of_2e2_over_h_per_nm_of_width": 48.4, "per_area_of_the_cross_section_per_fOhm_m2": 1.22, "the_bulk's_per_fOhm_m2": 1.41, "over_the_bulk's": 0.868, "quanta_with_the_chemical_potential_shifted_by_eV": {"-0.2": 46.9, "-0.1": 48.1, "+0.1": 47.4, "+0.2": 46.4}, "conductivity_over_the_bulk's_if_all_states_had_one_lifetime": 0.746}}, "density_of_states_at_the_chemical_potential_per_eV_and_atom_of_the_conductor": 0.389, "the_bulk's_density_of_states": 0.39}}, "agreement_on_the_conductance_per_area": {"[011]": {"range_across_methods_as_percent_of_their_mean": 8, "it_is": "below the bulk's in every method"}, "[001]": {"range_across_methods_as_percent_of_their_mean": 7, "it_is": "below the bulk's in every method"}}, "inside_the_film": {"about": "In r²SCAN. The shares of the conductance along [011] weigh each state by its projections on the atoms' spheres, which favour d orbitals.", "layers": 14, "spacings_of_the_top_layers_in_the_bulk_and_here_A": [[2.2, 2.244], [2.2, 2.267], [2.2, 2.276]], "percent_of_the_conductance_by_layer_from_the_top": [["TaN", 6.7], ["TaN", 7.2], ["TaN", 7.4], ["TaN", 7.1], ["TaN", 7.3], ["TaN", 7.2], ["TaN", 7.3], ["TaN", 7.3], ["TaN", 7.2], ["TaN", 7.3], ["TaN", 7.1], ["TaN", 7.4], ["TaN", 7.2], ["TaN", 6.7]], "surface_states": {"about": "States with over three quarters of their weight within 5 Å of the outermost atoms. We haven't tested which of them are topological.", "percent_of_the_conductance": 3, "percent_of_the_atoms_that_lie_there": 43}}, "structure_in_r²SCAN": {"repeat_A": [[3.111, 0.0, 0.0], [0.0, 3.111, 0.0]], "currents'_directions": {"[011]": [1.0, 0.0, 0.0], "[001]": [0.707, 0.707, 0.0]}, "atoms_A": [["N", 0.0, 0.0, 6.892], ["Ta", 1.556, 1.556, 7.295], ["N", 1.556, 1.556, 9.46], ["Ta", 0.0, 0.0, 9.214], ["N", 0.0, 0.0, 11.433], ["Ta", 1.556, 1.556, 11.775], ["N", 1.556, 1.556, 14.039], ["Ta", 0.0, 0.0, 13.72], ["N", 0.0, 0.0, 15.948], ["Ta", 1.556, 1.556, 16.289], ["N", 1.556, 1.556, 18.581], ["Ta", 0.0, 0.0, 18.245], ["N", 0.0, 0.0, 20.48], ["Ta", 1.556, 1.556, 20.82], ["N", 1.556, 1.556, 23.12], ["Ta", 0.0, 0.0, 22.78], ["N", 0.0, 0.0, 25.019], ["Ta", 1.556, 1.556, 25.355], ["N", 1.556, 1.556, 27.652], ["Ta", 0.0, 0.0, 27.311], ["N", 0.0, 0.0, 29.561], ["Ta", 1.556, 1.556, 29.88], ["N", 1.556, 1.556, 32.167], ["Ta", 0.0, 0.0, 31.825], ["N", 0.0, 0.0, 34.14], ["Ta", 1.556, 1.556, 34.386], ["N", 1.556, 1.556, 36.708], ["Ta", 0.0, 0.0, 36.305]]}, "notes_on_the_results": {"doubts": ["In this crystal's thicker (100) films even the interior relaxes away from rock salt, by about 0.2 Å, to below the ideal crystal that is our reference. So on the whole the excess energy for each area keeps falling with thickness (in r²SCAN from 1.03 J/m² at 0.44 nm to −0.61 at 3.08 nm), and isn't a surface energy. Nor is the conductance over the bulk's only an effect of size.", "An atom moved by 0.6 Å from the ideal cut, so this has partly rebuilt itself, and may no longer have the named faces or the crystal's packing."]}, "run_times": ["r²SCAN relaxation of a bulk crystal, in VASP, 2 runs (2 atoms): 19 to 34 s each on 16 vCPUs (AMD EPYC, Intel Xeon).", "r²SCAN bands of a bulk crystal, in VASP (2 atoms): 285 s on 16 vCPUs (Intel Xeon).", "PBEsol relaxation of a bulk crystal, in VASP, 2 runs (2 atoms): 20 to 42 s each on 16 vCPUs (AMD EPYC, Intel Xeon).", "PBEsol bands of a bulk crystal, in VASP (2 atoms): 101 s on 16 vCPUs (Intel Xeon).", "RPBE relaxation of a bulk crystal, in VASP, 2 runs (2 atoms): 15 to 23 s each on 16 vCPUs (AMD EPYC).", "RPBE bands of a bulk crystal, in VASP (2 atoms): 81 s on 16 vCPUs (AMD EPYC).", "PBEsol bands with spin–orbit coupling of a bulk crystal, in VASP (2 atoms): 402 s on 16 vCPUs (Intel Xeon).", "PBEsol relaxation of a film, in VASP, which ended unfinished (28 atoms): 9,601 s on 16 vCPUs (AMD EPYC).", "PBEsol relaxation of a film, in VASP, 2 runs (28 atoms): 1,900 to 2,569 s each on 16 vCPUs (AMD EPYC, Intel Xeon).", "r²SCAN relaxation of a film, in VASP (28 atoms): 10,374 s on 16 vCPUs (AMD EPYC).", "r²SCAN single point of a film, in VASP, 2 runs (28 atoms): 2,788 to 5,420 s each on 16 vCPUs (AMD EPYC).", "r²SCAN bands of a film, in VASP (28 atoms): 8,973 s on 16 vCPUs (AMD EPYC).", "r²SCAN single point of a bulk crystal, in VASP (2 atoms): 69 s on 16 vCPUs (AMD EPYC).", "PBEsol bands of a film, in VASP (28 atoms): 1,877 s on 16 vCPUs (AMD EPYC).", "PBEsol single point of a bulk crystal, in VASP (2 atoms): 17 s on 16 vCPUs (Intel Xeon).", "RPBE bands of a film, in VASP (28 atoms): 1,103 s on 32 vCPUs (Intel Xeon).", "RPBE single point of a bulk crystal, in VASP (2 atoms): 24 s on 16 vCPUs (Intel Xeon).", "PBEsol bands with spin–orbit coupling of a film, in VASP (28 atoms): 5,255 s on 16 vCPUs (Intel Xeon)."]}